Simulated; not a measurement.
{"formula": "AuSb4Te7", "space_group": "P-3m1", "property": "orbital make-up of the electronic states", "method": {"name": "r²SCAN+rVV10, with Löwdin's projections of the states", "program": "our DFT code", "known_error": "In our tests on 61 crystals, our DFT code and VASP agreed within 0.05 eV on a centre and 1 point on a share nine times in ten, but another choice of orbitals often changes a share by 10 to 60% of itself, and typically moves a centre by 0.1 eV, or by 0.3 for an early metal's d and 0.7 for a metal's p."}, "notes": ["Our DFT code projects the states on free atoms' orbitals, made orthogonal by Löwdin's method, and our own script averages over energy, so counts and shares are approximate.", "A shell's centre is the mean energy of the middle 80% of its filled states, over all its element's atoms, and its marks are the means around their 10% and 90% points. Its count includes its share of the bonds, so a formally empty shell has one too.", "Energies are from the Fermi level, and states are counted down to −12 eV, or −17 for Sb 5s, Sb 5p, Te 5s and Te 5p. A shell may have gaps between its marks, so its centre is a mean and needn't be a level. Weight in a distant band can pull a mark far out, and the centre too.", "Densities of states are of both spins, and are converged to about 5%, except beside narrow peaks and in dips. Those at the Fermi level are averaged over about 0.1 eV, so beside a steep edge they take in its tail.", "The rest of the states lies in shells that aren't named, such as most elements' outer s, or in no orbital, as between the atoms. Most metals' empty p shells aren't projected on, so their neighbours' counts and shares take in part of that weight.", "These states are calculated without spin–orbit coupling, which would split Au 5d, Sb 5p and Te 5p."], "values": {"filled_shells": {"Au 5d": {"electrons_per_atom": 9.7, "centre_eV": -4.33, "lower_mark_eV": -5.3, "upper_mark_eV": -2.6}, "Sb 5s": {"electrons_per_atom": 1.9, "centre_eV": -9.22, "lower_mark_eV": -12.7, "upper_mark_eV": -2.5}, "Sb 5p": {"electrons_per_atom": 2.8, "centre_eV": null, "lower_mark_eV": null, "upper_mark_eV": -1.9}, "Te 5s": {"electrons_per_atom": 1.9, "centre_eV": -11.41, "lower_mark_eV": -12.8, "upper_mark_eV": -6.8}, "Te 5p": {"electrons_per_atom": 4.3, "centre_eV": -2.99, "lower_mark_eV": -6.3, "upper_mark_eV": -0.8}}, "states_at_the_fermi_level_per_eV_per_atom": 0.29, "mean_states_per_eV_per_atom_in_ranges_from_the_fermi_level": {"−1.5 to 0 eV": 0.51, "−0.3 to 0 eV": 0.25, "0 to 0.3 eV": 0.27, "0 to 1.5 eV": 0.42}, "shares_at_the_fermi_level_percent": {"Te 5p": 68, "Sb 5s": 11, "Sb 5p": 9, "Au 5d": 8, "Te 5s": 2, "the rest": 3}, "states_at_the_fermi_level_per_eV_per_atom_of_its_element": {"Au 5d": 0.28, "Sb 5s": 0.097, "Sb 5p": 0.074, "Te 5s": 0.008, "Te 5p": 0.33}}, "structure": {"cell": {"a": 4.256, "c": 23.695}, "sites": [["Au", "1a", 0, 0, 0], ["Sb", "2d", "1/3", "2/3", 0.1459], ["Sb", "2d", "1/3", "2/3", 0.416], ["Te", "1b", 0, 0, 0.5], ["Te", "2c", 0, 0, 0.2182], ["Te", "2d", "1/3", "2/3", 0.6563], ["Te", "2d", "1/3", "2/3", 0.935]], "relaxed_in": "r²SCAN+rVV10", "starting_structure": "a calculated one from the Alexandria database"}, "ground_state": {"method": "r²SCAN+rVV10", "program": "our DFT code", "energy_above_hull_meV_per_atom": 22, "magnetic_order": "none"}, "notes_on_the_results": {"notes": ["Part of Sb 5p lies far down, among the s bands, which pull its lower mark down to −9.7 eV, and can pull its centre too, which comes out at −4.10 eV, so neither is given as a value.", "Within 1.5 eV of the Fermi level the density of states, per eV and atom and averaged over about 0.1 eV, is highest (0.83) at −0.50 eV. It stays above half of that from −0.72 to −0.33 eV. Within 1.5 eV of the Fermi level it is lowest (0.005) at +0.40 eV."]}, "run_times": {"this_property": ["Our DFT code, r²SCAN+rVV10 single point with density of states (12 atoms, 300 k-points, 972-point k-mesh for the density of states): 36 s on 16 vCPUs (AMD EPYC)."]}}